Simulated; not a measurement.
{"material": "amorphous SiO₂/largely crystalline HfO₂ with an oxide layer of 50% Ca and 50% La", "family": "dipole layers between amorphous silica and largely crystalline hafnia", "design": {"dopant": "Ca", "codopant": "La", "share": 50}, "added_cations_1e14_per_cm2": {"Ca": 3.63, "La": 3.63}, "method": "Learned potentials made this structure. NEP89 quenched the two films, and PET-MAD relaxed them, and then, with every mass set to 25 u, melted the middle of the stack at 5000 K, held it at 3200 K for 4.5 ps, cooled it to 1400 K in 9 ps and then to 100 K, and relaxed it. r²SCAN at 500 eV (PAW, Γ point, dipole correction) then relaxed it for up to 12 steps, towards 0.12 eV/Å. Atoms tagged 0 stayed where the potentials put them, and those tagged 2 moved as one body. The undoped stacks' and crystalline oxides' values were calculated beforehand in the DFT code, with the same PAW files. A threshold shift is the vacuum step of a blank, which is the same stack with a layer of HfO₂, less this stack's.", "check_against_measurements": "This method missed its check: for six elements, differences between mean shifts were 0.32 V off, where 0.25 was allowed and predicting no change gives 0.44. That supports a large change's direction, and not its size. The other quantities are unchecked. No measured shift was compared for Ca.", "limits": "There is no silicon channel, gate metal or fixed charge, and the layer was put at the interface by hand. The potentials have no explicit long-range electrostatics. PET-MAD's energies favour large dipoles more than r²SCAN's do, so it probably exaggerates differences between layers. The slab's free faces can set its gap. The melt's height is fixed by an assumed volume for each oxide, which the added thickness mostly repeats.", "note": "This is one small glass. Its step scatters from glass to glass by 0.6 to 1.2 V, depending on the layer, so only the mean of many is a prediction. A state's shares are as the DFT code divides it among the atoms, and another division would give other shares.", "zero_of_the_shifts": "The blank only adds HfO₂ to HfO₂, which should shift nothing, yet its vacuum step lies 0.26 ± 0.05 V from that of the stack with no layer, for an unknown cause. So the zero of these shifts is unsure by about that much, and those from the blank were mostly more negative than the measured ones.", "threshold_shift_of_all_cells_V": {"mean": -0.722, "standard_error": 0.076, "cells": 127, "mean_from_the_stack_with_no_layer": -0.454}, "r2SCAN": {"vacuum_step_hafnia_less_silica_eV": -1.486, "slab_gap_eV": 4.297, "highest_filled_state_shares": {"O": 0.93, "Si": 0.0, "Hf": 0.02, "La": 0.05, "Ca": 0.0}, "lowest_empty_state_shares": {"O": 0.51, "Si": 0.04, "Hf": 0.15, "La": 0.26, "Ca": 0.04}, "threshold_shift_V": 0.135, "largest_force_left_eV_per_angstrom": 0.108, "dopants": {"Ca": {"effective_coordination_number": 4.75, "oxygen_bond_angstrom": 2.298, "share_of_its_oxygens_on_Si": 0.61, "share_of_its_oxygens_on_Hf": 0.39}, "La": {"effective_coordination_number": 4.44, "oxygen_bond_angstrom": 2.382, "share_of_its_oxygens_on_Si": 0.59, "share_of_its_oxygens_on_Hf": 0.41}}, "Si_O_Si_bridges": 42, "oxygens_on_one_Si": 12, "O_O_bonds": 0}, "structure_from_the_learned_potentials": {"cell_angstrom": [10.5, 10.5, 29.0], "elements": "O O O O Si O O Si O Si O Si O O O O O Si Si O O Si Si Si O Si O O O Si O O O Si Si O O O Si O Si O O Si O Si O O Si O O O O O Si O O O O O O Si O Si Si O O O Si O O Si O O Hf O O O O O Hf O Hf Hf O O O Hf Hf O Hf Hf O O Hf Hf O O O O O O O O O Hf O O Hf Hf O O O O O O O Hf O O O Hf Hf Hf O Hf Hf O O O Hf O O O Hf O O O Hf O Hf O Hf O La O O La Ca O Ca Ca O Ca La O La O O O O O", "tags": "111010101100111010101010011111110101000001110000000000011001110011110001112212122212112122222111111122121221212212112121112111222212211221112122111111111111111111", "positions_angstrom": [[4.443, 6.946, 10.257], [7.747, 8.116, 9.801], [9.762, 1.891, 12.001], [5.884, 2.443, 5.561], [0.344, 2.791, 11.104], [0.564, 1.267, 5.476], [7.162, 0.946, 12.115], [8.22, 1.629, 8.361], [8.984, 5.939, 9.24], [3.107, 5.922, 10.337], [4.979, 0.571, 7.326], [3.121, 4.092, 7.744], [7.691, 3.381, 12.329], [0.577, 8.862, 10.107], [2.203, 3.196, 14.661], [8.508, 2.124, 5.321], [2.129, 0.408, 14.822], [9.2, 8.319, 5.938], [1.662, 8.242, 9.067], [8.0, 7.351, 5.332], [5.588, 0.68, 10.038], [5.835, 0.018, 8.579], [8.189, 4.732, 13.099], [1.862, 1.843, 8.838], [3.276, 1.653, 5.692], [4.36, 8.004, 9.012], [8.238, 2.066, 9.934], [3.353, 4.728, 9.243], [10.465, 6.673, 11.447], [0.176, 8.276, 11.608], [10.143, 4.212, 10.867], [1.89, 6.716, 9.573], [7.012, 6.582, 7.609], [9.422, 5.674, 10.749], [3.934, 6.487, 6.231], [3.097, 8.984, 9.319], [9.583, 1.3, 7.558], [5.411, 6.386, 5.536], [4.66, 1.943, 6.511], [0.157, 7.94, 5.289], [6.974, 6.236, 6.008], [2.239, 0.315, 12.05], [3.075, 1.75, 9.896], [8.179, 2.075, 11.546], [1.915, 0.639, 7.746], [9.534, 1.0, 5.954], [1.792, 3.168, 7.876], [2.84, 7.321, 5.371], [8.152, 7.243, 8.569], [7.395, 0.229, 8.173], [2.162, 9.77, 5.486], [4.149, 7.168, 7.672], [7.429, 4.682, 5.69], [3.195, 5.057, 6.456], [1.643, 8.293, 5.868], [1.034, 1.719, 16.627], [7.136, 5.079, 14.273], [9.048, 9.944, 5.687], [7.467, 2.858, 7.603], [9.68, 4.82, 13.735], [2.814, 5.592, 11.873], [5.608, 0.598, 11.649], [4.41, 3.12, 7.6], [1.981, 0.748, 6.101], [2.907, 1.645, 11.52], [0.527, 1.935, 9.756], [5.602, 8.952, 8.748], [1.786, 2.866, 11.864], [7.337, 3.072, 5.995], [9.196, 7.953, 7.541], [1.437, 8.235, 7.465], [2.3, 1.872, 15.569], [7.627, 7.996, 16.097], [1.877, 8.702, 17.765], [2.218, 0.563, 23.283], [0.465, 6.961, 23.707], [8.943, 0.96, 18.427], [2.221, 9.809, 21.699], [9.56, 8.72, 17.893], [5.718, 9.817, 21.696], [9.217, 0.564, 23.281], [5.718, 7.29, 21.896], [9.426, 9.811, 19.532], [5.718, 0.566, 23.28], [7.435, 6.076, 19.721], [9.236, 3.514, 17.958], [5.718, 2.04, 21.89], [7.472, 2.321, 18.082], [7.469, 8.403, 22.179], [7.468, 4.521, 23.652], [5.718, 5.816, 23.284], [0.469, 3.149, 22.181], [3.969, 4.52, 23.656], [0.295, 3.381, 20.098], [7.404, 7.483, 18.026], [0.327, 2.269, 18.438], [6.021, 1.068, 18.785], [2.435, 6.126, 17.815], [4.097, 5.894, 19.686], [5.641, 3.538, 17.922], [0.468, 4.519, 23.652], [9.218, 7.285, 21.886], [0.735, 0.488, 19.317], [7.471, 6.963, 23.706], [7.488, 8.936, 19.781], [7.469, 3.153, 22.178], [2.218, 7.282, 21.893], [9.359, 10.402, 15.003], [3.967, 8.401, 22.183], [9.167, 4.882, 19.525], [7.468, 9.771, 23.654], [0.466, 9.768, 23.65], [7.476, 3.453, 19.942], [2.218, 2.032, 21.892], [3.926, 8.593, 20.113], [3.765, 1.998, 16.365], [3.966, 6.962, 23.711], [5.767, 4.906, 19.541], [9.219, 2.035, 21.892], [9.075, 6.169, 17.802], [4.11, 3.359, 20.07], [2.378, 4.89, 19.54], [3.967, 3.152, 22.181], [4.107, 6.993, 16.939], [5.933, 6.071, 17.524], [2.2, 9.528, 19.551], [2.218, 5.812, 23.285], [5.717, 4.568, 21.698], [3.967, 1.712, 23.707], [3.969, 9.77, 23.656], [4.09, 2.192, 18.404], [7.467, 1.714, 23.705], [9.216, 9.812, 21.696], [2.245, 3.21, 18.372], [5.489, 9.763, 19.511], [9.219, 4.562, 21.695], [0.468, 1.71, 23.71], [0.457, 8.534, 20.105], [0.572, 7.06, 17.761], [7.071, 1.977, 16.18], [9.218, 5.815, 23.279], [0.52, 5.822, 19.461], [0.469, 8.398, 22.178], [2.22, 4.561, 21.7], [5.41, 3.93, 15.526], [5.588, 8.606, 17.927], [5.426, 9.656, 12.356], [7.372, 10.192, 15.453], [8.885, 6.147, 15.524], [8.128, 5.803, 11.807], [0.539, 9.985, 16.395], [7.318, 8.198, 11.786], [0.545, 6.695, 15.816], [0.21, 0.152, 13.221], [3.313, 9.198, 13.543], [3.94, 8.314, 15.508], [1.647, 5.285, 13.902], [1.299, 8.393, 12.794], [3.632, 0.4, 19.098], [9.38, 9.056, 12.169], [4.458, 1.695, 12.139], [3.942, 5.556, 15.535]]}, "structure_after_r2SCAN": {"cell_angstrom": [10.5, 10.5, 29.0], "elements": "O O O O Si O O Si O Si O Si O O O O O Si Si O O Si Si Si O Si O O O Si O O O Si Si O O O Si O Si O O Si O Si O O Si O O O O O Si O O O O O O Si O Si Si O O O Si O O Si O O Hf O O O O O Hf O Hf Hf O O O Hf Hf O Hf Hf O O Hf Hf O O O O O O O O O Hf O O Hf Hf O O O O O O O Hf O O O Hf Hf Hf O Hf Hf O O O Hf O O O Hf O O O Hf O Hf O Hf O La O O La Ca O Ca Ca O Ca La O La O O O O O", "tags": "111010101100111010101010011111110101000001110000000000011001110011110001112212122212112122222111111122121221212212112121112111222212211221112122111111111111111111", "positions_angstrom": [[4.452, 6.944, 10.248], [7.708, 8.052, 9.822], [9.693, 1.906, 11.974], [5.884, 2.443, 5.561], [0.305, 2.736, 11.059], [0.564, 1.267, 5.476], [7.11, 0.949, 12.132], [8.22, 1.629, 8.361], [9.073, 5.947, 9.118], [3.125, 5.906, 10.319], [4.979, 0.571, 7.326], [3.121, 4.092, 7.744], [7.548, 3.374, 12.274], [0.488, 8.763, 10.066], [2.368, 3.538, 14.316], [8.508, 2.124, 5.321], [1.902, 0.722, 14.497], [9.2, 8.319, 5.938], [1.64, 8.206, 9.063], [8.0, 7.351, 5.332], [5.569, 0.689, 10.033], [5.835, 0.018, 8.579], [8.0, 4.793, 12.929], [1.862, 1.843, 8.838], [3.276, 1.653, 5.692], [4.343, 8.005, 9.012], [8.193, 2.059, 9.928], [3.383, 4.718, 9.233], [10.47, 6.528, 11.428], [0.104, 8.147, 11.552], [10.111, 4.136, 10.742], [1.899, 6.684, 9.554], [7.012, 6.582, 7.609], [9.421, 5.599, 10.625], [3.934, 6.487, 6.231], [3.065, 8.963, 9.337], [9.583, 1.3, 7.558], [5.411, 6.386, 5.536], [4.66, 1.943, 6.511], [0.157, 7.94, 5.289], [6.974, 6.236, 6.008], [2.127, 0.238, 11.807], [3.106, 1.796, 9.856], [8.116, 2.084, 11.53], [1.915, 0.639, 7.746], [9.534, 1.0, 5.954], [1.792, 3.168, 7.876], [2.84, 7.321, 5.371], [8.152, 7.243, 8.569], [7.395, 0.229, 8.173], [2.162, 9.77, 5.486], [4.149, 7.168, 7.672], [7.429, 4.682, 5.69], [3.195, 5.057, 6.456], [1.643, 8.293, 5.868], [0.732, 2.27, 16.086], [6.833, 5.334, 13.892], [9.048, 9.944, 5.687], [7.467, 2.858, 7.603], [9.433, 4.907, 13.649], [2.833, 5.573, 11.847], [5.582, 0.551, 11.628], [4.41, 3.12, 7.6], [1.981, 0.748, 6.101], [2.843, 1.598, 11.45], [0.513, 1.85, 9.735], [5.582, 8.962, 8.768], [1.738, 2.8, 11.814], [7.337, 3.072, 5.995], [9.196, 7.953, 7.541], [1.437, 8.235, 7.465], [2.114, 2.199, 15.184], [7.33, 8.348, 15.673], [1.607, 9.05, 17.392], [1.926, 1.066, 22.835], [0.174, 7.465, 23.259], [8.64, 1.464, 18.007], [1.929, 10.313, 21.25], [9.222, 9.17, 17.491], [5.427, 10.32, 21.247], [8.925, 1.068, 22.833], [5.426, 7.794, 21.448], [9.124, 10.309, 19.089], [5.426, 1.07, 22.831], [7.169, 6.559, 19.358], [8.926, 3.997, 17.462], [5.426, 2.544, 21.441], [7.162, 2.79, 17.561], [7.177, 8.907, 21.731], [7.177, 5.025, 23.204], [5.426, 6.32, 22.836], [0.178, 3.653, 21.733], [3.677, 5.024, 23.207], [0.008, 3.812, 19.625], [7.148, 7.973, 17.654], [0.02, 2.755, 17.92], [5.754, 1.549, 18.376], [2.002, 6.399, 17.308], [3.794, 6.383, 18.975], [5.338, 3.978, 17.424], [0.176, 5.023, 23.204], [8.927, 7.788, 21.438], [0.478, 0.897, 18.615], [7.179, 7.467, 23.258], [7.219, 9.427, 19.398], [7.177, 3.657, 21.73], [1.926, 7.786, 21.445], [9.198, 10.718, 14.672], [3.675, 8.905, 21.735], [8.863, 5.336, 19.096], [7.177, 10.275, 23.206], [0.175, 10.272, 23.201], [7.176, 3.929, 19.469], [1.926, 2.536, 21.443], [3.648, 9.033, 19.67], [3.51, 2.177, 16.079], [3.674, 7.466, 23.263], [5.514, 5.374, 19.055], [8.927, 2.539, 21.443], [8.788, 6.62, 17.432], [3.821, 3.898, 19.632], [2.06, 5.296, 19.062], [3.676, 3.656, 21.732], [3.844, 7.264, 16.757], [5.751, 6.507, 17.208], [1.929, 9.978, 19.117], [1.926, 6.316, 22.836], [5.426, 5.072, 21.249], [3.676, 2.216, 23.259], [3.678, 10.274, 23.208], [3.848, 2.624, 18.03], [7.175, 2.217, 23.256], [8.924, 10.316, 21.248], [1.97, 3.606, 17.938], [5.209, 10.246, 19.096], [8.927, 5.066, 21.247], [0.176, 2.214, 23.262], [0.158, 9.063, 19.684], [0.252, 7.469, 17.347], [6.726, 2.329, 15.696], [8.926, 6.319, 22.83], [0.22, 6.283, 19.088], [0.177, 8.902, 21.73], [1.928, 5.065, 21.252], [4.9, 4.113, 14.913], [5.363, 9.054, 17.563], [5.441, 9.617, 12.349], [7.157, 10.532, 14.948], [8.514, 6.423, 15.223], [8.057, 5.73, 11.552], [0.28, 10.493, 16.165], [7.16, 7.983, 11.791], [0.166, 7.063, 15.418], [0.093, 0.072, 12.989], [3.229, 9.342, 13.425], [3.696, 8.663, 15.409], [1.377, 5.662, 13.738], [1.264, 8.286, 12.699], [3.373, 0.879, 18.818], [9.281, 8.85, 12.135], [4.369, 1.569, 12.164], [3.709, 5.92, 15.266]]}, "run_times": ["melt and quench of 2 cells with the learned potential PET-MAD, 64 runs (162 atoms): 2,109 to 5,651 s each on 4 vCPUs (AMD EPYC, Intel Xeon).", "r²SCAN relaxation, 128 runs (162 atoms): 99 to 1,797 s each on 16 vCPUs (AMD EPYC, Intel Xeon).", "HSE06 single point, 4 runs (162 atoms): 420 to 709 s each on 16 vCPUs (AMD EPYC)."]}